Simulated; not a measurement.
{"formula": "Fe(SO4)F", "space_group": "C2/c", "property": "magnetocrystalline anisotropy and orbital moments", "method": {"name": "r²SCAN with spin–orbit coupling, in the projected form, by second variation, without the spins' canting", "program": "dft", "known_error": "On insulators with first-row d³ or high-spin d⁵ ions in our tests, it missed the measured anisotropy by up to 0.35 meV per magnetic atom. On eight of those in the DFT code, second variation missed by up to 0.13 meV, which was half of that crystal's measured value, and gave the wrong sign for one with a tiny anisotropy. r²SCAN has no unique form for spins that can tilt. On 60 random magnets with small cells, in the DFT code but with older PAW data and coarser k-meshes, the spin–orbit part in its multicollinear form, which we trust less, differed from the projected form's by a median of 21%, and had the other sign for 6."}, "notes": ["The anisotropy is for 0 K, and includes the dipolar energy. We haven't tested the orbital moments against measurements.", "An element's sites are numbered as they come in the structure.", "The remaining notes are on the crystal's structure and ground state.", "In our tests on oxides, the gap in r²SCAN with a U missed measured ones by 0.5 eV on average, and was about as often too wide as too narrow.", "r²SCAN+U can choose the wrong magnetic order, or give one to a crystal that really has none."], "caution": "Some of these results are doubtful; see the notes after them.", "structure": {"cell": {"a": 7.345, "b": 7.091, "c": 7.334, "beta": 119.65}, "sites": [["Fe", "4c", 0.25, 0.25, 0], ["S", "4e", 0, 0.1352, 0.25], ["O", "8f", 0.0976, 0.2592, 0.162], ["O", "8f", 0.1615, 0.0174, 0.4187], ["F", "4e", 0, 0.6665, 0.25]], "relaxed_in": "r²SCAN+U (U = 2.5 eV on Fe)", "starting_structure": "a calculated one from the Materials Project"}, "values": {"anisotropy_constant_MJ_per_m3": 0.023, "anisotropy_energy_meV_per_magnetic_atom": 0.012, "easy_axis": "b", "hard_axis": "[1 0 0.84]", "direction_is_clear_of_the_known_error": false, "orbital_moments_μB": {"spins along b": {"Fe": 0.014}, "spins along [−0.58 0 1]": {"Fe": 0.013}}}, "ground_state": {"method": "r²SCAN+U", "program": "dft", "energy_above_hull_meV_per_atom": 0, "magnetic_order": "antiferromagnetic"}, "notes_on_the_results": {"notes": ["In the calculated order, spins are opposed in all of the Fe–Fe pairs at 3.69 Å and in half at 5.10 Å. The real crystal's pattern can be another.", "Spin–orbit coupling is added to the collinear state by second variation. In r²SCAN the spin moments within atomic spheres are Fe ±3.96, O1 ±0.06, O2 ±0.07 μB. This calculation leaves out the U, so its moments and gap differ from the ground state's. Without spin–orbit coupling, and on a rough k-mesh, the gap is about 2.1 eV.", "The easiest direction comes out as b. Spins along [−0.58 0 1] cost 0.0121 meV per magnetic atom more, and along [1 0 0.84], the hardest, 0.1271. The barrier between the first two is K = 0.0233 MJ/m³, to within about 0.0004 from the k-points and their smearing. K is less than semilocal functionals usually miss by in an insulator, so which direction is easier isn't settled.", "In meV per magnetic atom, the energy along [−0.58 0 1] less that along b is made of +0.0098 from spin–orbit coupling in second variation and +0.0022 from the dipolar fields between the atoms (without a sample's shape). Half the change in each element's spin–orbit energy is Fe +0.0075, S +0.0012, O +0.0090, F −0.0086. That splits what two elements cause together equally between them, and would add up to the first part if second order were exact.", "Orbital moments are means over a site's atoms, projected on orthogonalised (Löwdin) atomic orbitals, in second variation, and positive where parallel to the atom's spin.", "The dipolar part is summed over the spin density of the run without spin–orbit coupling. It leaves out each atom's field on itself, taking an atom to be all the points that lie nearest to it. With touching spheres as the atoms, it would be +0.0030 meV per magnetic atom, in place of +0.0022.", "In its projected form, r²SCAN sees the spin density only along the direction that is being tested, so a tilt of the spins away from that direction has no exchange field. Symmetry lets the spins cant when they lie along some of these directions. The projected form leaves out the energy of that canting, which can exceed the whole anisotropy, and reverse its sign. Second variation in the multicollinear form, which includes canting but can also give an ion a false anisotropy, above all one of spin ½, would make the whole energy along [−0.58 0 1] less that along b +0.0232 meV per magnetic atom, in place of +0.0121.", "The finest k-mesh has 288 points, with a smearing of 0.05 eV. The directions are compared by their free energies at that smearing. The PAW data and the cutoff, of 627 eV, are the defaults of the DFT code."]}, "run_times": {"this_property": ["r²SCAN single point (28 atoms, 36 k-points, spin-polarised): 53 s on 4 vCPUs (Intel Xeon).", "NumPy and SciPy, dipolar sum over the spin density: 35 s on 4 vCPUs (Intel Xeon).", "r²SCAN single point with force-theorem magnetic anisotropy, continued from the converged state, 2 runs (28 atoms, 36 k-points, 288-point k-mesh for the non-self-consistent bands, spin-polarised): 8.9 to 12 min each on 4 vCPUs (Intel Xeon).", "Together these used 91 vCPU-minutes."]}}